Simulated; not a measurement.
{"material": "amorphous SiO₂/largely crystalline HfO₂ with an oxide layer of 75% Ti and 25% Hg", "family": "dipole layers between amorphous silica and largely crystalline hafnia", "design": {"dopant": "Ti", "codopant": "Hg", "share": 25}, "added_cations_1e14_per_cm2": {"Hg": 1.81, "Ti": 5.44}, "method": "Learned potentials made this structure. NEP89 quenched the two films, and PET-MAD relaxed them, and then, with every mass set to 25 u, melted the middle of the stack at 5000 K, held it at 3200 K for 4.5 ps, cooled it to 1400 K in 9 ps and then to 100 K, and relaxed it. r²SCAN in our DFT code at 500 eV (PAW, Γ point, dipole correction) then relaxed it for up to 12 steps, towards 0.12 eV/Å. Atoms tagged 0 stayed where the potentials put them, and those tagged 2 moved as one body. The undoped stacks' and crystalline oxides' values were calculated beforehand in our DFT code, with the same PAW files. A threshold shift is the vacuum step of a blank, which is the same stack with a layer of HfO₂, less this stack's.", "check_against_measurements": {"summary": "This method missed its check against measured shifts twice. At first, against the stack with no layer, only three of La, Al, Y, Mg and Sc had the right sign, where four were asked. The blank was brought in after that, and Ti, Ta, Sr and three lanthanides were tried, the last with Y standing in for them in the melt. Differences between layers were then 0.32 V off (root mean square), where 0.25 was allowed and predicting no change gives 0.44. Against the blank, ten of the 11 shifts were too negative, and two of the three measured as positive weren't reproduced. The most negative shift was about twice the largest reported for it, and for the four new elements with negative measured shifts, differences were no better than predicting none. So the check supports a large change's direction, and not its size. Most measured doses are unknown, and two values are inferred from abstracts. The other elements, and the gap, thickness and energy, are unchecked.", "properties": {"threshold shift": {"bar": "missed, with differences between layers 0.32 V off, where 0.25 was allowed and predicting no change gives 0.44, and two of three measured positive shifts not reproduced", "least_change_taken_as_resolved": "0.75 V"}}}, "limits": "There is no silicon channel, gate metal or fixed charge, and the layer was put at the interface by hand. The potentials have no explicit long-range electrostatics. PET-MAD's energies favour large dipoles more than r²SCAN's do, so it probably exaggerates differences between layers. The slab's free faces can set its gap. The melt's height is fixed by an assumed volume for each oxide, which the added thickness mostly repeats.", "zero_of_the_shifts": "The blank only adds HfO₂ to HfO₂, which should shift nothing, yet its vacuum step lies 0.26 ± 0.05 V from that of the stack with no layer, for an unknown cause. So the zero of these shifts is unsure by about that much, and those from the blank were mostly more negative than the measured ones.", "cells": 112, "threshold_shift_V": {"mean": -0.39, "standard_error": 0.068}, "added_thickness_angstrom": {"mean": 2.483, "standard_error": 0.026}, "slab_gap_r2SCAN_plus_HSE06_opening_eV": {"mean": 3.644, "standard_error": 0.081}, "energy_per_cation_from_crystalline_oxide_eV": {"mean": 0.079, "standard_error": 0.033}, "single_cells_shifts_V": [0.58, -1.4, -0.49, -1.03, 0.1, -1.62, -0.33, -0.89, 0.44, -0.86, 0.26, -0.86, 0.09, -1.71, 1.09, 0.83, -0.5, -1.86, -0.89, 0.06, -0.09, -0.25, -2.13, -1.91, -1.09, -0.11, 0.5, -0.23, -0.01, -0.32, 0.35, -0.28, -1.21, -0.39, 0.62, 0.34, -0.75, -1.51, 0.52, 0.9, -0.41, -0.66, -0.43, -1.43, -1.32, -0.15, 0.67, -0.2, -0.42, -0.55, -1.13, 1.16, -0.45, -0.35, -0.78, -0.59, -0.68, -1.34, -0.23, 0.05, 0.9, 1.69, -0.04, -0.58, -1.3, -0.81, -0.13, -1.12, -0.01, -0.69, -0.1, -0.45, -0.22, -0.67, -0.01, -0.4, -0.88, 0.3, 0.1, 0.01, 0.19, 0.31, 1.78, -0.67, -0.57, -1.08, -0.9, -0.22, -0.61, 0.04, -0.69, 0.4, -0.34, -0.36, 0.16, -0.78, -1.41, 0.06, -0.7, -0.85, -0.08, -0.71, -1.41, -0.47, -1.0, -0.94, -0.33, -0.56, -1.08, -0.55, 0.36, -1.0], "report": "Means over 112 cells, each ± its standard error. Learned potentials melted, quenched and relaxed them, and r²SCAN relaxed their middles further.\nLeft out: 11 because the gap was under 0.2 eV; 5 because an atom of the melt reached an outer face.\nThreshold shift from the blank: −0.39 ± 0.07 V. Single cells scatter by 0.72 V, with quartiles of −0.86, −0.41 and +0.04 V.\nThat is a dipole of −0.14 ± 0.02 D for each added cation, counted positive where the hafnia's side is positive.\nFrom the stack with no layer, the shift would be −0.12 ± 0.08 V. The check against measurements didn't settle which zero is better.\nFormal ionic charges on the same atoms, with no electronic screening, would give −2.42 ± 0.49 V from the blank.\nIn 4 of the cells, HSE06 at fixed atoms moves the shift by −0.05 ± 0.03 V. That isn't included.\nNo measured shift was compared for Hg.\nMeasured with Ti alone, in other stacks: about +0.25 V for 1 nm of its oxide (Maeng et al., Applied Physics Letters 96, 082905, 2010).\nHg: effective coordination number 2.5, with Hg–O bonds of 2.10 Å. Of its oxygens, 43% also bind Si and 45% Hf. Its depths have a standard deviation of 1.9 Å.\nTi: effective coordination number 4.3, with Ti–O bonds of 1.87 Å. Of its oxygens, 30% also bind Si and 59% Hf. Its depths have a standard deviation of 1.8 Å.\nAgainst the stack with no layer, Si–O–Si bridges change by −1.3 ± 0.2 a cell, and oxygens on just one Si by +2.7 ± 0.4. Against the blank, whose HfO₂ itself opens about two bridges, they change by +0.7 ± 0.2 and −1.3 ± 0.4.\nCells with an O–O bond: 5.\nThickness added to the stack with no layer: +2.48 ± 0.03 Å. The melt was held 2.40 Å taller, by an assumed 33.0 Å³ for each added cation with its oxygen, so this thickness mostly repeats an input.\nGap of the whole slab: 3.64 ± 0.08 eV, against 5.08 in the blank. It is r²SCAN's mean of 2.47 eV, plus the 1.18 eV that HSE06 adds in 4 of the cells.\nIn r²SCAN the highest filled state lies 92% on O, with 42% in the two unmelted outer layers. In r²SCAN the lowest empty state lies 37% on Ti, 34% on O, 25% on Hg, with 1% in the two unmelted outer layers. A state's shares are as our DFT code divides it among the atoms, and another division would give other shares.\nEnergy to take in a cation from HgO (space group 154, relaxed in r²SCAN in VASP) and TiO₂ (space group 136, relaxed in r²SCAN in VASP): +0.08 ± 0.03 eV. It includes what the fast quench leaves in the glass.\nr²SCAN's root mean square force on the melted atoms was 0.24 eV/Å before it relaxed them. The largest force left in a cell has a median of 0.12 eV/Å, and is at most 4.58.", "run_times": ["melt and quench of 2 cells with the learned potential PET-MAD, 64 runs (166 atoms): 3,304 to 5,383 s each on 4 vCPUs (AMD EPYC, Intel Xeon).", "r²SCAN relaxation in our DFT code, 123 runs (166 atoms): 114 to 1,283 s each on 16 vCPUs (AMD EPYC, Intel Xeon).", "HSE06 single point in our DFT code, 4 runs (166 atoms): 434 to 530 s each on 16 vCPUs (AMD EPYC)."]}